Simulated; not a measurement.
{"formula": "LiAlSi2O6", "space_group": "C2/c", "property": "the elastic constants, and the bulk, shear and Young's moduli", "method": {"name": "small strains, starting from the crystal as relaxed in RPBE", "program": "our DFT code", "run_in": "RPBE", "as_run": ["Our DFT code strained the relaxed crystal, in RPBE."], "in_general": "The cell is strained slightly along each independent direction, its atoms are relaxed, and the elastic constants are read from the stresses, in the ground state's own method and magnetic order. The moduli are Hill's means for a dense polycrystal at 0 K. They say how a perfect crystal gives at first, and nothing of when it yields or breaks. Our DFT code, VASP or ABINIT gives the forces and stresses, and our own scripts fit the constants to them. Outside our DFT code they also relax the atoms, and they correct VASP's stress for its cutoff."}, "notes": ["Our DFT code strained the relaxed crystal, in RPBE."], "structure": {"cell": {"a": 9.741, "b": 8.562, "c": 5.316, "beta": 110.89}, "sites": [["Li", "4e", 0, 0.2304, 0.25], ["Al", "4e", 0, 0.5975, 0.25], ["Si", "8f", 0.2073, 0.0926, 0.7423], ["O", "8f", 0.1095, 0.4173, 0.1396], ["O", "8f", 0.1333, 0.2635, 0.6997], ["O", "8f", 0.1468, 0.0181, 0.435]], "relaxed_in": "RPBE", "starting_structure": "a measured one from the Crystallography Open Database"}, "values": {"bulk_modulus_in_GPa": 117, "shear_modulus_in_GPa": 68, "Young's_modulus_in_GPa": 172}, "notes_on_the_results": {"notes": ["Elastic constants in GPa (atoms relaxed under strains of about 1%, x along a and y in the plane of a and b): C₁₁ = 185, C₁₂ = 67.3, C₁₃ = 90.0, C₂₂ = 182, C₂₃ = 76.9, C₃₃ = 243, C₄₄ = 90.1, C₅₅ = 90.5, C₆₆ = 54.6, C₁₅ = 34.1, C₂₅ = 7.1, C₃₅ = −16.2, C₄₆ = 9.0.", "A polycrystal, by Hill's mean: bulk modulus 117 GPa, shear modulus 68.3 GPa, Young's modulus 172 GPa, Poisson's ratio 0.26."]}, "run_times": {"this_calculation": ["Our DFT code, RPBE relaxation in a fixed cell for the elastic constants, 9 runs (20 atoms, 96 k-points): from 9 s (3 steps) to 76 s (9 steps) on 16 vCPUs, summing to 4.9 min."]}}